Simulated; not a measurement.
{"material": "A free film of tetragonal (P4₂/nmc) Hf0.5Zr0.5O2 with (101) faces, 3 layers of cations thick, at its crystal's own lattice, bare", "series": ["A free film of tetragonal (P4₂/nmc) Hf0.5Zr0.5O2 with (101) faces, at its crystal's own lattice, bare. What changes is the thickness.", "A free film of a compound in the phase tetragonal (P4₂/nmc) with (101) faces, 3 layers of cations thick, at its crystal's own lattice, bare. What changes is the compound.", "A free film of Hf0.5Zr0.5O2 with faces that come from the fluorite cube's {111}, 3 layers of cations thick, at its crystal's own lattice, bare. What changes is the phase and its face.", "A free film of tetragonal (P4₂/nmc) Hf0.5Zr0.5O2 with (101) faces, 3 layers of cations thick, bare. What changes is the strain.", "A free film of tetragonal (P4₂/nmc) Hf0.5Zr0.5O2 with (101) faces, 3 layers of cations thick, at its crystal's own lattice, with both faces ended alike. What changes is the ending."], "method": "Plane-wave PAW DFT in VASP 6.6.1, with static nuclei and a 600 eV cutoff, on a neutral periodic film of Hf6Zr6O24 with 14 Å of vacuum and a dipole correction. It was cut from the crystal's r²SCAN+rVV10 structure (indexed on a cell of 3.580, 3.580 and 5.181 Å at 90.0°, 90.0° and 90.0°), with a face of 7.159 × 7.243 Å at 60.4°. Hf and Zr fill alternate planes, which cross the film. Energies are on a 1×2 k-mesh that is shifted off Γ. Levels are on a 2×2 one with Γ, which can miss a band's edge, and so are HSE06's energies, as differences from r²SCAN+rVV10's. One-shot HSE06 is HSE06's energy and levels on r²SCAN+rVV10's orbitals, without self-consistency. There is no vibrational energy, substrate or electrode. The learned potential PET-MAD, with an electrostatic term of ours, relaxed 510 arrangements of a face on 1 cut between the layers of cations, with the inside held, and then 10 whole films. It also relaxed 3 starts made from the forms that like films take at another thickness or strain, in a smaller cell or in a like compound, or from its own with Hf and Zr exchanged. With steps from PET-MAD, r²SCAN+rVV10 relaxed 3 structures, and this is the lowest that keeps the phase. The others ended +0.00 and -0.12 eV from it. No larger cell was searched, and no other phase unless this film or a like one fell into it. Every atom was free, with no symmetry. The other functionals' values are single points on that structure and on its crystal's. Quantum ESPRESSO's are from its version 7.5, on PseudoDojo's norm-conserving files at 90 Ry. By our own marks, a film keeps its phase if at most a twentieth of its middle layers' bonds break, as few are new, and as vectors they lie within 0.3 Å of the crystal's on average, and keep 40% of the differences between their lengths. A bond that moves by over 1.2 Å counts as broken.", "known_errors": ["r²SCAN+rVV10's bare surface energies, as means over Wulff shapes, against 17 measured on oxides, nearly all by calorimetry on powders: 28% off on average (our mark is 25%), and 7 are too large in size; the changes between them are 79% off (mark 50%), and 37 of 49 go the right way. This missed our marks. The measurements disagree too: monoclinic ZrO2 has 3.45 J/m² by its heat of solution (Radha et al., 2009), and 1.93 by that of adsorbing water (Drazin and Castro, 2015).", "r²SCAN+rVV10's shifts of the outer atoms, against 18 from diffraction on TiO2, Al2O3, MgO and ZnO: 64% off on average (our mark is 40%), and 12 are too large in size; 16 of 18 have the right sign. This missed our marks.", "The crystals' ionisation energies in HSE06, one-shot or self-consistent, against 9 from photoemission on oxides and GaN: 7% off on average (our mark is 10%), and 3 are too large in size; the changes between them are 71% off (mark 50%), and 24 of 27 go the right way. This missed our marks.", "A search with twice the effort, from another seed, found a lower form, by over 0.02 J/m², in 0 of 40 bare films that keep their phase. The largest gain was 0.00 J/m², or 0% of their mean surface energy.", "The records give the forms so found, but a film with no such start may have missed as much.", "In PBEsol, Quantum ESPRESSO's energies for each area differ from VASP's by 1.1% on average, in 82 of our bare films.", "On average over the 306 of our bare Hf0.5Zr0.5O2 films that had both, one-shot HSE06 differs from self-consistent HSE06 by 0.2% in the energy for each area, +0.05 eV (+0.6%) in the ionisation energy and +0.13 eV (+2.4%) in the gap."], "doubts": ["Some of these results are doubtful; see the notes after them."], "thickness_at_the_crystal's_density_nm": 0.88, "r²SCAN+rVV10_phase": "Of the 64 bonds that its middle has as cut, it has broken 0, and it has made 0 new. As vectors they lie 0.09 Å from the crystal's, and have 78% of the differences between their lengths. The coordination there is 7.2. So it keeps its phase. It is only metastable, as another film that was found lies 0.12 eV a cell (10 meV per cation) lower in r²SCAN+rVV10, at the same lattice. Of the 64 bonds that that one's middle has as cut, it has broken 8, and it has made 0 new. As vectors they lie 0.47 Å from the crystal's, and have 113% of the differences between their lengths. The coordination there is 6.7. So it has left its phase, as it was cut. Of the compound's crystals that we calculated, each turned and strained to fit, the nearest to its middle is polar orthorhombic (Pca2₁), with the atoms a root-mean-square 0.11 Å off, and the next is tetragonal (P4₂/nmc), at 0.36 Å.", "energies": {"about": "The film's energy over that of its crystal, for the area of its two faces, so it's their mean.", "surface_energy_J_per_m2": {"r²SCAN+rVV10": 1.494, "r²SCAN": 1.265, "PBEsol": 1.208, "LDA": 1.437, "one-shot HSE06": 1.17, "HSE06": 1.168, "PBEsol in Quantum ESPRESSO": 1.233, "spread_as_percent_of_the_main_value": 22}, "the_compound's_usual_phase": "monoclinic (P2₁/c)", "the_film's_energy_over_that_phase's_crystal_meV_per_cation": {"r²SCAN+rVV10": 795.5, "r²SCAN": 707.5, "PBEsol": 673.0, "LDA": 758.7, "one-shot HSE06": 674.5, "HSE06": 672.4}, "its_own_crystal's_part_of_that_meV_per_cation": {"r²SCAN+rVV10": 94.9, "r²SCAN": 114.1, "PBEsol": 106.6, "LDA": 84.7, "one-shot HSE06": 125.9, "HSE06": 124.8}}, "r²SCAN+rVV10_stress": {"about": "The film's stress beyond its crystal's, as the mean of its two faces. It's positive where a face would shrink, and x is along the cell's first axis.", "surface_stress_N_per_m": {"xx": 5.82, "yy": 4.92, "xy": -0.15}}, "levels_eV": {"the_top's_vacuum_over_the_bottom's": {"r²SCAN+rVV10": -0.04, "r²SCAN": -0.04, "PBEsol": -0.04, "LDA": -0.03, "HSE06": -0.03}, "about_the_edges": "Against the vacuum beside each face. The film's own edges are its last filled and first empty levels, wherever in the film they lie. The crystal's edges are those of the bulk, placed by the mean potential at the middle layers' cations, so they leave out surface states and confinement.", "the_film's_own_edges": {"r²SCAN+rVV10": {"top": {"ionisation_energy": 7.13, "electron_affinity": 2.71}, "bottom": {"ionisation_energy": 7.17, "electron_affinity": 2.76}, "gap": 4.41}, "one-shot HSE06": {"top": {"ionisation_energy": 7.87, "electron_affinity": 2.2}, "bottom": {"ionisation_energy": 7.91, "electron_affinity": 2.25}, "gap": 5.66}, "HSE06": {"top": {"ionisation_energy": 7.82, "electron_affinity": 2.28}, "bottom": {"ionisation_energy": 7.85, "electron_affinity": 2.3}, "gap": 5.54}}, "the_crystal's_edges": {"r²SCAN+rVV10": {"top": {"ionisation_energy": 7.64, "electron_affinity": 2.82}, "bottom": {"ionisation_energy": 7.68, "electron_affinity": 2.86}, "gap": 4.82}, "one-shot HSE06": {"top": {"ionisation_energy": 8.34, "electron_affinity": 2.31}, "bottom": {"ionisation_energy": 8.38, "electron_affinity": 2.35}, "gap": 6.03}, "HSE06": {"top": {"ionisation_energy": 8.3, "electron_affinity": 2.36}, "bottom": {"ionisation_energy": 8.33, "electron_affinity": 2.39}, "gap": 5.94}}, "a_triplet's_energy_over_this_state_in_r²SCAN+rVV10": "about 4.6. "}, "r²SCAN+rVV10_structure": {"about": "Coordinations are Hoppe's effective ones, with their weighted bond lengths. An anion's charge is Bader's, with its hydrogens'. A face's anions are those down to 1.2 Å under its outer layer of cations.", "space_group_within_0.05_A": "Pm", "its_cut_leaves_two_like_faces": true, "the_crystal": {"coordination": 6.7, "bond_A": 2.15, "bader_charge_e": 2.68, "anions": ["8 O on 4 cations at 2.22 Å, -1.34 e"]}, "layers_of_cations_from_the_top": {"coordination": [6.2, 7.2, 6.2], "bond_A": [2.16, 2.158, 2.161], "bader_charge_e": [2.67, 2.69, 2.67]}, "spacings_between_them_A": [2.886, 2.89], "their_changes_from_the_crystal's_percent": [-2.0, -1.9], "each_face's_anions_and_any_foreign_ones_inside": {"top": ["4 O on 3 cations at 2.23 Å, -1.34 e", "4 O on 4 cations at 2.20 Å, -1.34 e"], "bottom": ["4 O on 3 cations at 2.23 Å, -1.34 e", "4 O on 4 cations at 2.20 Å, -1.34 e"]}, "cell_A": [[7.159, 0.0, 0.0], [3.58, 6.297, 0.0], [0.0, 0.0, 21.5]], "fractional_positions": {"O": "0.1218 0.2588 0.6746; 0.6220 0.2589 0.6746; 0.1414 0.7146 0.6663; 0.6413 0.7148 0.6663; 0.7813 0.9334 0.6053; 0.2812 0.9334 0.6053; 0.3119 0.3762 0.5940; 0.8120 0.3764 0.5940; 0.4535 0.5914 0.5395; 0.9536 0.5915 0.5395; 0.4764 0.0433 0.5298; 0.9763 0.0434 0.5298; 0.1178 0.2618 0.4703; 0.6177 0.2618 0.4703; 0.1445 0.7080 0.4603; 0.6444 0.7079 0.4603; 0.7853 0.9245 0.4057; 0.2853 0.9245 0.4057; 0.8127 0.3719 0.3942; 0.3126 0.3720 0.3942; 0.4513 0.5942 0.3335; 0.9512 0.5942 0.3335; 0.4774 0.0394 0.3254; 0.9773 0.0393 0.3254", "Zr": "0.4683 0.5614 0.6374; 0.9684 0.5614 0.6373; 0.8007 0.8949 0.5023; 0.3007 0.8949 0.5023; 0.1380 0.2226 0.3676; 0.6379 0.2226 0.3676", "Hf": "0.9576 0.0784 0.6310; 0.4578 0.0781 0.6310; 0.2955 0.4060 0.4976; 0.7955 0.4060 0.4976; 0.6290 0.7388 0.3635; 0.1290 0.7388 0.3635"}}, "notes_on_the_results": {"doubts": ["No barrier towards the lower film was calculated, so this one may only rest on a shoulder on the way there."]}, "run_times": ["a search of the faces with the learned potential PET-MAD, 2 runs (36 atoms): 328 to 792 s each on 16 vCPUs (AMD EPYC).", "relaxations with the learned potential PET-MAD (36 atoms): 65 s on 8 vCPUs (AMD EPYC).", "a film's PBEsol single point in Quantum ESPRESSO (36 atoms): 204 s on 16 vCPUs (AMD EPYC).", "a crystal's PBEsol single point in Quantum ESPRESSO (12 atoms): 86 s on 8 vCPUs (AMD EPYC)."]}